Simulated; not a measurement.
{"fragment": "CHOH", "formula": "CH2O", "covered_by": "CO*, 10 in the cell, or 9.9 a nm²", "face": "Rh(111)", "about": "Part of a network of reactions for the thermal atomic layer deposition of Rh on itself. The slab was cut from the crystal at rev-vdW-DF2's lattice (a = 3.811 Å), and is 6.6 Å thick, with its lowest 50% of atoms held. In rev-vdW-DF2's tests of this slab with Cl, CO and an adatom, a finer k-mesh than the energies' moved an energy of adsorption by up to 0.01 eV (0.6%), a wider cell (where the site was the same) by 0.04 eV (2.1%), and more held layers by 0.06 eV (3.0%), where the percentages are of those energies' mean size. The clean slab has no moment in rev-vdW-DF2, but r²SCAN+rVV10 has a magnetic state that is 3 meV an atom lower, which isn't used.", "method": "Plane-wave PAW DFT in our DFT code. rev-vdW-DF2 made the structures and vibrations, from starts that learned potentials proposed, and r²SCAN+rVV10, optB88-vdW and RPBE are single points on those structures. optB88-vdW is close kin to rev-vdW-DF2, so their agreement shows little. RPBE has no dispersion, so it binds large fragments too weakly, to the slab and to each other. A star marks what is adsorbed. Energies are electronic, with no zero-point energy unless they say so. PET-MAD ran with D3 dispersion. The slab is Rh64, with its lowest 32 atoms held, in a cell of 1.01 nm² by 22.5 Å, with a dipole correction. Its k-mesh is 2×2 shifted for structures and 3×3 shifted for energies, which are extrapolated from a Gaussian smearing of 0.2 eV. Each energy had a search for lower electronic states. rev-vdW-DF2's also tested for a magnet, and the other methods have spin only where it found one. In a bond or a structure the slab's atoms are marked (s) and the layer's (l), and z is from the slab's highest atom under the layer alone. Atoms count as bonded within 1.22 times the sum of their covalent radii plus 0.1 Å, and hollows of different stacking aren't told apart. Wavenumbers are with the slab held still, so by the reduced mass the stretch of a bond to one of its atoms is too low, by up to about half where that atom is much the lighter. The layer is held still too, so the stretch of a heavy atom's bond to one of its light atoms can be several times too low. The layer's copies are spectators, and whatever the equation names is added to them. Every structure has that same count, which stay whole on the slab but are arranged anew, and its energy is taken against the layer alone, as its own search arranged it, which needn't be the lowest way. What is added can squeeze the spectators into the rest of a small cell, which can cost more than on a wide face at this coverage. Only a metal atom that is added, bare or in a complex, may bond to spectators, and not if one of its ligands is their like. Any other bond to one counts as another species, and so as another step. Whether such a layer would form, or last at a process's temperature, isn't tested here.", "the_layer_alone_in_rev-vdW-DF2": {"copies_by_their_bonds": {"C to 3 Rh": 6, "C to 2 Rh": 2, "C to 1 Rh": 2}}, "known_errors": ["Against 9 binding energies of H, O and small molecules on Ru, Rh and Ir, derived from measurements, the mean absolute error was 0.33 eV (29% of the mean size) in rev-vdW-DF2, 0.49 (43%) in r²SCAN+rVV10, 0.33 (29%) in optB88-vdW and 0.29 (25%) in RPBE. In rev-vdW-DF2, all of them were too strong. RPBE's error is mostly that of NH₃ and two alkanes, which it binds too weakly or not at all. In rev-vdW-DF2, 7 differences between them of over 0.2 eV (0.61 on average) were 25% off, and 100% had the right sign. So rev-vdW-DF2 missed our pass mark (0.2 eV and 25%, with differences under 50% off and 85% right in sign). Trends between faces are barely tested. No measured case had a halogen, a precursor or a large ligand, or was on Mo or a compound.", "That check is of clean faces. Among spectators only two values were checked, water's binding among O on Ru and CO's barrier to burning among O on Rh (with 0.44 of a layer, against the measured 0.5), and the mean absolute error was 0.18 eV (20% of the mean size) in rev-vdW-DF2, 0.33 (37%) in r²SCAN+rVV10, 0.18 (21%) in optB88-vdW and 0.27 (30%) in RPBE. These are too few for a pass.", "A lower arrangement may exist. A fragment that is no step's reactant has seldom had such a start.", "Of 161 random states and tops on covered faces, a search twice as long from another seed found one lower by over 0.1 eV for 29 (18%), by 1.12 eV at most, and only a higher one for 25. It found one for 1 of the 2 that had none.", "In 14 random cases with no spin in the narrower cells, VASP's r²SCAN+rVV10 gave the saddles' heights over their two ends within 0.008 eV of this program's on average (1.0% of their mean size), and 0.04 eV at worst."], "search": "The learned potential PET-MAD relaxed 72 starts, and then 32 changes to the lowest. Some were set aside, as it bonded to a spectator (5 starts). Another learned potential relaxed the lowest again. DFT relaxed 5 of the proposed structures.", "reaction": "CH4(g) + H2O(g) → CHOH* + 2 H2(g)", "its_energy_eV": {"covered": {"rev-vdW-DF2": 1.35, "r²SCAN+rVV10": 1.28, "optB88-vdW": 1.33, "RPBE": 2.58, "range": "1.30 eV, 80% of their mean size (0.07 eV without RPBE)", "signs": "agree"}, "clean": {"rev-vdW-DF2": 1.21, "r²SCAN+rVV10": 1.27, "optB88-vdW": 1.21, "RPBE": 1.91}}, "rise_from_the_clean_face_eV": {"rev-vdW-DF2": 0.15, "r²SCAN+rVV10": 0.01, "optB88-vdW": 0.12, "RPBE": 0.67, "range": "0.66 eV, 278% of their mean size (0.14 eV without RPBE)", "signs": "too near zero to tell"}, "in_rev-vdW-DF2": {"bonded": "C to 2 Rh; O to 1 Rh", "bonded_on_the_clean_face": "C to 2 Rh", "bonds_to_the_slab_Å": {"C1–Rh(s)": [2.02, 2.04], "O3–Rh(s)": [2.29]}, "own_bonds_Å": {"C1–H2": 1.1, "C1–O3": 1.4, "O3–H4": 0.99}, "bader_charge_e": -0.03, "bader_charges_e": {"C1": 0.31, "H2": 0.1, "O3": -1.04, "H4": 0.61}, "work_function_eV": {"the_layer_alone": 7.07, "with_it": 6.58}, "wavenumbers_cm-1": "154 249 299 446 518 565 780 961 1121 1258 2946 3444", "to_the_nearest_spectators_Å": ["C1–C(l) 2.81", "C1–C(l) 2.81", "H4–O(l) 2.84"], "structure_Å": "C1 0.00 0.00 1.50; H2 -0.06 -0.71 2.34; O3 0.03 1.33 1.95; H4 -0.70 1.49 2.61; Rh(s) -1.31 -0.29 -0.04; Rh(s) 1.32 -0.28 -0.01; Rh(s) 0.00 2.05 -0.22; C(l) 2.76 0.52 1.34; C(l) -2.75 0.53 1.31; O(l) -2.63 3.57 2.53"}, "run_times": ["a search for a fragment's layers with the learned potential PET-MAD (104 atoms): 1,546 s on 16 vCPUs (AMD EPYC).", "anneals by molecular dynamics, and relaxations with a learned potential, and not DFT (84 atoms): 80 s on one shared H100.", "relaxations with a learned potential, and not DFT, 2 runs (84 to 88 atoms): 2 s each on one shared H100.", "rev-vdW-DF2 relaxation of a slab in our DFT code, 9 runs (84 to 88 atoms): 51 to 210 s each on 16 vCPUs (AMD EPYC, Intel Xeon).", "rev-vdW-DF2 single point on a slab in our DFT code, with a search for lower electronic states, 5 runs (84 to 88 atoms): 41 to 831 s each on 16 vCPUs (AMD EPYC, Intel Xeon).", "a search for a fragment's poses with the learned potential PET-MAD (68 atoms): 130 s on 16 vCPUs (AMD EPYC).", "a search for a fragment's poses among spectators with the learned potential PET-MAD (88 atoms): 372 s on 16 vCPUs (AMD EPYC).", "r²SCAN+rVV10 single point on a slab in our DFT code, with a search for lower electronic states, 2 runs (84 to 88 atoms): 127 to 199 s each on 16 vCPUs (AMD EPYC).", "optB88-vdW single point on a slab in our DFT code, with a search for lower electronic states, 2 runs (84 to 88 atoms): 64 to 81 s each on 16 vCPUs (AMD EPYC).", "RPBE single point on a slab in our DFT code, with a search for lower electronic states, 2 runs (84 to 88 atoms): 29 to 76 s each on 16 vCPUs (AMD EPYC, Intel Xeon).", "rev-vdW-DF2 force constants of an adsorbate by finite differences in our DFT code (88 atoms): 1,068 s on 16 vCPUs (Intel Xeon)."]}